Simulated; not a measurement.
{"formula": "Sr6N3HCl2", "space_group": "P-3m1", "property": "Bader charges", "method": {"name": "r²SCAN, with Bader's analysis of the density", "program": "our DFT code", "known_error": "In our tests on over 100 crystals, our DFT code's and VASP's mean charges of an element differed by 0.01 e in the median, and by about 0.3 e at most, in perchlorates, where our DFT code's match a calculation with all the electrons."}, "notes": ["A Bader charge is not an oxidation state: in a salt it's usually smaller, and in an alloy it also counts how the atoms share the space.", "Our own script averages the atoms' charges, and gives any maximum of the density on a bond between two like atoms of a non-metal or metalloid to those atoms.", "The remaining notes are on the crystal's structure and ground state.", "The gap in r²SCAN is typically 20 to 30% too narrow, by our tests."], "structure": {"cell": {"a": 3.863, "c": 20.376}, "sites": [["Sr", "2c", 0, 0, 0.2806], ["Sr", "2d", "1/3", "2/3", 0.0661], ["Sr", "2d", "1/3", "2/3", 0.5873], ["N", "1a", 0, 0, 0], ["N", "2d", "1/3", "2/3", 0.3464], ["H", "1b", 0, 0, 0.5], ["Cl", "2d", "1/3", "2/3", 0.8267]], "relaxed_in": "r²SCAN", "starting_structure": "a calculated one, made by putting other elements into a structure from the Materials Project or the Crystallography Open Database and relaxing it with the learned potential PET-OMat"}, "values": {"mean_charges_e": {"Sr": 1.43, "N": -2.01, "H": -0.8, "Cl": -0.87}, "mean_basin_volumes_Å3": {"Sr": 19.4, "N": 22.3, "H": 17.6, "Cl": 31.3}}, "ground_state": {"method": "r²SCAN", "program": "our DFT code", "energy_above_hull_meV_per_atom": 1, "magnetic_order": "none"}, "run_times": {"this_property": ["Our DFT code, r²SCAN single point with Bader charges (12 atoms, 200 k-points): 20 s on 4 vCPUs (Intel Xeon)."]}}